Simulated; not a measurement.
{"formula": "PbBiPuO6", "space_group": "P-31c", "property": "band gap", "method": {"name": "HSE06, without phonons or spin–orbit coupling", "program": "dft", "known_error": "We have no test on such magnets, and in our tests on four magnetic dioxides of actinides HSE06 missed the measured gap by 0.3 eV on average."}, "notes": ["Whether the gap is direct is judged in the zone of the magnetic cell, which is twice as large as the crystal's primitive cell and folds its bands.", "Spin–orbit coupling, which is left out, splits a partly filled f shell, and may change this gap markedly.", "The remaining notes are on the crystal's structure and ground state.", "A partly filled 5f shell has several states in r²SCAN, and a calculation can end in one that is up to 0.1 eV per atom above the lowest, with another gap and another ranking of the magnetic orders.", "r²SCAN puts the filled 5f levels of plutonium too high and the empty ones too low, so the real gap may be much wider than r²SCAN's, as it was by 1.5 to 2 eV in our tests of three dioxides.", "r²SCAN can choose the wrong magnetic order, or give one to a crystal that really has none."], "caution": "The crystal's structure or ground state is in some doubt; see the notes after the results.", "values": {"band_gap_eV": 2.46, "gap_type": "indirect, but nearly direct", "least_direct_gap_eV": 2.49, "band_gap_with_spin_orbit_eV": null}, "structure": {"cell": {"a": 5.888, "c": 9.85}, "sites": [["Pb", "2b", 0, 0, 0], ["Bi", "2c", "1/3", "2/3", 0.25], ["Pu", "2d", "2/3", "1/3", 0.25], ["O", "12i", 0.042, 0.3853, 0.6386]], "relaxed_in": "r²SCAN", "starting_structure": "a calculated one from the Alexandria database"}, "ground_state": {"method": "r²SCAN", "program": "dft", "energy_above_hull_meV_per_atom": 92, "band_gap_eV": 1.63, "band_gap_with_spin_orbit_eV": 1.28, "magnetic_order": "antiferromagnetic"}, "notes_on_the_results": {"notes": ["HSE06 with spin–orbit coupling isn't set up here for magnets. The change that the coupling makes in r²SCAN would leave a gap of 2.11 eV, but what it does to this partly filled shell there needn't hold in HSE06.", "The remaining notes are on the crystal's structure and ground state.", "The ground state's moments on plutonium are the spins alone, without the orbital moments that spin–orbit coupling brings. The real moments on plutonium, and their order, may be quite different, or they may vanish.", "The ground state's band edges weren't searched for again with spin–orbit coupling, so its gap with that may be too wide."]}, "run_times": {"this_property": ["HSE06 single point with band energies, 2 runs (36 atoms, 12 k-points, bands at 7 k-points, spin-polarised): 11 to 20 min each on 32 vCPUs (Intel Xeon).", "PBEsol+U single point, 2 runs (36 atoms, 4 k-points, spin-polarised): 72 to 88 s each on 4 vCPUs (Intel Xeon).", "PBEsol+U search for the lowest filling of the orbitals (36 atoms, 4 k-points, spin-polarised, light settings): 51 s on 4 vCPUs (Intel Xeon).", "Together these used 17 vCPU-hours."]}}